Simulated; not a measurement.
{"formula": "Te6O11Br2", "space_group": "Cmcm", "property": "band gap", "method": {"name": "HSE06, without phonons or spin–orbit coupling, but for the values that name the coupling", "program": "dft", "known_error": "In our tests on 150 semiconductors to which it gave 1 to 4 eV, HSE06 missed the measured gap by 0.3 eV on average, and was up to about 1 eV too narrow in ionic ones."}, "notes": ["The change that spin–orbit coupling makes to the gap is from HSE06 made self-consistent with it.", "HSE06's band edges weren't searched for again with the coupling, so its gap with that may really be narrower.", "In our tests on 16 gaps under 4 eV, HSE06 with the coupling was 0.2 eV narrower than measured on average, and it can be 1 eV narrower in an ionic crystal."], "caution": "The crystal's structure or ground state is in some doubt; see the notes after the results.", "structure": {"cell": {"a": 11.804, "b": 6.886, "c": 15.523}, "sites": [["Te", "8f", 0, 0.0733, 0.1399], ["Te", "16h", 0.1561, 0.37, 0.5861], ["Br", "8g", 0.1707, 0.3125, 0.25], ["O", "4c", 0, 0.9334, 0.25], ["O", "8f", 0, 0.4225, 0.6135], ["O", "16h", 0.1194, 0.0802, 0.5941], ["O", "16h", 0.1501, 0.3353, 0.0358]], "relaxed_in": "r²SCAN+rVV10", "starting_structure": "a measured one from the Crystallography Open Database"}, "values": {"band_gap_eV": 3.68, "gap_type": "direct", "valence_top_at": "Γ", "conduction_bottom_at": "Γ", "least_direct_gap_eV": 3.68, "band_gap_with_spin_orbit_eV": 3.55, "least_direct_gap_with_spin_orbit_eV": 3.55}, "ground_state": {"method": "r²SCAN+rVV10", "program": "dft", "energy_above_hull_meV_per_atom": 0, "band_gap_eV": 3.08, "band_gap_with_spin_orbit_eV": 2.95, "magnetic_order": "none"}, "notes_on_the_results": {"notes": ["The remaining notes are on the crystal's structure and ground state.", "The ground state's band edges weren't searched for again with spin–orbit coupling, so its gap with that may be too wide."]}, "run_times": {"this_property": ["HSE06 single point with band energies (38 atoms, 12 k-points, bands at 3 k-points): 44 s on 16 vCPUs (AMD EPYC).", "HSE06 single point (38 atoms, 12 k-points): 34 s on 16 vCPUs (AMD EPYC).", "HSE06+SOC single point (38 atoms, 12 k-points): 2.6 min on 32 vCPUs (AMD EPYC).", "Together these used 1.7 vCPU-hours."]}}